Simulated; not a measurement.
{"formula": "Ca3In2Si4", "space_group": "C2/m", "property": "electric field gradients and quadrupole couplings", "method": {"name": "r²SCAN", "program": "dft", "known_error": "In our tests on 74 crystals, 83 quadrupole couplings of various elements lay typically 10% from the measured ones, and within 25% four times in five, though small ones can be far off."}, "notes": ["The gradients are for atoms at rest. Vzz is the tensor's principal value of largest size. A coupling is the size of eQVzz/h, for the isotope's tabulated quadrupole moment Q (Stone, IAEA, INDC(NDS)-0833, 2021). A site's number counts its element's sites in the structure's order.", "Spin–orbit coupling is left out, which can move the gradients at and beside In. In our tests it moved some heavy elements' by next to nothing, and Bi's in Bi₂Se₃ by over half."], "caution": "Some of these results are doubtful; see the notes after them.", "structure": {"cell": {"a": 12.339, "b": 4.109, "c": 8.918, "beta": 111.67}, "sites": [["Ca", "2a", 0, 0, 0], ["Ca", "4i", 0.395, 0, 0.3104], ["In", "4i", 0.3021, 0, 0.6652], ["Si", "4i", 0.0875, 0, 0.394], ["Si", "4i", 0.2876, 0, 0.9596]], "relaxed_in": "r²SCAN", "starting_structure": "a guess, made by putting other elements into a structure that a learned potential had relaxed, and scaling its cell"}, "values": {"sites": {"Ca1": {"Vzz_1e21_V_per_m2": 0.74, "asymmetry": 0.52, "isotope": "43Ca", "quadrupole_coupling_size_MHz": 0.727, "highest_NQR_line_MHz": 0.151}, "Ca2": {"Vzz_1e21_V_per_m2": -0.9, "asymmetry": 0.94, "isotope": "43Ca", "quadrupole_coupling_size_MHz": 0.888, "highest_NQR_line_MHz": 0.172}, "In": {"Vzz_1e21_V_per_m2": 9.71, "asymmetry": 0.5, "Vzz_axis": "at 89° to its shortest bond (to Si)", "isotope": "115In", "quadrupole_coupling_size_MHz": 181, "highest_NQR_line_MHz": 29.6}, "Si1": {"Vzz_1e21_V_per_m2": 2.09, "asymmetry": 0.38}, "Si2": {"Vzz_1e21_V_per_m2": -3.35, "asymmetry": 0.49}}}, "ground_state": {"method": "r²SCAN", "program": "dft", "energy_above_hull_meV_per_atom": 143, "magnetic_order": "none"}, "notes_on_the_results": {"notes": ["By Löwdin's projections, In's p orbital along the axis of Vzz holds 0.63 electrons, and the two across it 0.73 each on average. These counts move charge from anions to cations, so they compare only between sites with like neighbours, and to about 0.03 electron. In our tests an imbalance of under 0.2 electron followed the gradient poorly.", "At Ca1, Ca2, Si1 and Si2, a coarser mesh of k-points may change the gradient by up to a quarter, or by 0.04 × 10²¹ V/m² where it is small.", "Where the asymmetry is near 1, Vzz's sign and axis say little."]}, "run_times": {"this_property": ["r²SCAN single point with electric field gradients, 2 runs (9 atoms): 13 s (972 k-points) and 22 s (1,920 k-points) on 16 vCPUs (AMD EPYC).", "r²SCAN single point (9 atoms, 480 k-points): 12 s on 16 vCPUs (AMD EPYC).", "Together these used 13 vCPU-minutes."]}}